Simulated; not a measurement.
{"title": "Later ligand exchange, on hydroxylated monoclinic HfO₂(001), with 7.6 bridging OH per nm²: first Hf(NEtMe)₄ binds at O–H and loses NEtMe as HNEtMe; then the grafted group loses NEtMe as HNEtMe to another O–H; and in this step the grafted group loses NEtMe as HNEtMe to another O–H", "sort": "later ligand exchange", "process": "Steps of this sort occur in a precursor's half-cycle of atomic layer deposition. These molecules and this surface are one of many combinations that were calculated for comparison, and need not be a working process.", "equation": "O–H* + (O)₂Hf(NEtMe)₂* → (O)₃Hf(NEtMe)* + HNEtMe", "notation": "A star marks what is bound to the surface. The atoms before a grafted atom count the surface's hydrogens that its ligands have taken, and it may be bonded to more. NEtMe is ethylmethylamido.", "surface": "hydroxylated monoclinic HfO₂(001), with 7.6 bridging OH per nm², carrying the product of O–H* + Hf(NEtMe)₄ → O–Hf(NEtMe)₃* + HNEtMe, and then of O–H* + O–Hf(NEtMe)₃* → (O)₂Hf(NEtMe)₂* + HNEtMe. Its Hf atom is bonded to three O of the face's own", "molecules": ["Hf(NEtMe)₄, tetrakis(ethylmethylamido)hafnium (TEMAH)", "HNEtMe, ethylmethylamine"], "series": [{"series": "on several surfaces: first Hf(NEtMe)₄ binds at X–H and loses NEtMe as HNEtMe; then the grafted group loses NEtMe as HNEtMe to another X–H; and in this step the grafted group loses NEtMe as HNEtMe to another X–H", "what_changes": "the surface", "here": "hydroxylated monoclinic HfO₂(001), with 7.6 bridging OH per nm²"}, {"series": "on hydroxylated monoclinic HfO₂(001), with 7.6 bridging OH per nm²: first HfL₄ binds at O–H and loses L as HL; then the grafted group loses L as HL to another O–H; and in this step the grafted group loses L as HL to another O–H", "what_changes": "the ligand L", "here": "NEtMe"}, {"series": "on hydroxylated monoclinic HfO₂(001), with 7.6 bridging OH per nm²: Hf(NEtMe)₄ loses one NEtMe after another, the first as it arrives from the gas", "what_changes": "the number of ligands already lost", "here": 2}], "method": {"slab": "The slab was cut from the bulk crystal, with 4 trilayers, of which the lowest is held. Water was split on it, at places that were sought with the learned potential PET-MAD and ranked in r²SCAN+rVV10. Its back has the same ending, which is held too. The cell has r²SCAN+rVV10's own lattice constants. For this record DFT relaxed all but the 36 held atoms of the slab's 143 (Hf₃₃C₆H₃₀N₂O₇₂), in a periodic cell of 10.18 by 10.37 Å at 90° (1.06 nm²) that is 30 Å high.", "dft": "Plane-wave PAW DFT in our DFT code, with a cutoff of 540 eV (around which the plane waves fade out), the Γ point alone, Gaussian smearing of 0.01 eV and a dipole correction. Each gas is one molecule in a box, at the same cutoff. Structures were converged on r²SCAN+rVV10's own forces, to 0.03 eV/Å unless a doubt says otherwise, by our optimiser, in which a learned potential only chooses the next point. Each energy is then a single point with a search for lower electronic states, magnetic ones included. The values in HSE06-D3(BJ), rev-vdW-DF2, RPBE and ωB97M-V are such single points on r²SCAN+rVV10's structures, and not those methods' own minima or saddles. RPBE has no dispersion term, so can put a state that dispersion binds, as it does a large adsorbed molecule, far too high.", "search": "Paths were searched with the potential PET-MAD (PET-MAD-S 1.6, learned from r²SCAN without spin), with D3(BJ) added. From 26 choices of reacting atoms it relaxed 301 poses with the bonds half made, tried to climb from 55 of them to saddles, and drove the bonds from 20 other starts, and found 64 paths, repeats included. The choices were of these sorts: at an OH bonded to two Hf, with that group's own hydrogen; at an OH bonded to two Hf, with the proton of a neighbour, an OH bonded to two Hf; at an O atom bonded to three Hf, with the proton of a neighbour, an OH bonded to two Hf; at an O atom bonded to two Hf, with the proton of a neighbour, an OH bonded to two Hf; with the proton of an OH bonded to two Hf, the Hf keeping the bonds that it has. A second learned potential made 192 further searches for saddles. 2 of the lowest paths were then tried in DFT. The record gives one that runs downhill from the gas if there is one, and otherwise the lowest, preferring those without side reactions. Each saddle has a negative curvature in DFT, and was followed down on both sides. A lower path, or another reaction altogether, may exist.", "zero_point_terms": "They are harmonic, from the vibrations of 17 atoms at and around the reacting bonds, with all the others held. Each is for r²SCAN+rVV10's own states, and needn't suit a method whose value is between others. None is given for a value whose free molecule isn't wholly among those atoms.", "warnings": "The optimiser's points go through the program's interface for dynamics, which can warn of a trajectory's energy whenever the search jumps to an unrelated structure. A real change of electronic state at a given structure shows against its single point, and is then listed as a doubt."}, "known_errors": ["This sort of step missed our check against measurements. Against 4 measured apparent activation energies, of silanes with silica's OH and of water with Al–CH₃, with zero-point terms added, r²SCAN+rVV10 was off by 0.27 eV on average (31% of their mean size), and too low in 2. On the same structures the error was 0.26 eV (30%) in HSE06-D3(BJ), 0.28 eV (33%) in rev-vdW-DF2, 0.48 eV (56%) in RPBE. Of 5 differences over 0.3 eV between those cases, r²SCAN+rVV10 had the right sign in 3, and was off by 0.45 eV (55%) on average. One reference was measured in supercritical CO₂, and one is our slope through two measured rates. No barrier of a metal precursor, or on a nitride, was checked. As a rough test of energies, one molecule's ligand exchanges in r²SCAN+rVV10 released this share of a whole cycle's measured heat, which includes the film's condensation: 72% for Al₂O₃.", "In 97 random steps of this kind, searched with one potential, a second search with twice the tries found a path more than 0.1 eV lower, or one with no barrier, in 16, where barriers averaged 0.9 eV. Three slower ones hadn't ended, and neither search can find a mechanism that wasn't among its routes.", "On our structures, mostly of non-metals, VASP's single points repeated 133 of r²SCAN+rVV10's barriers to 0.008 eV on average (1% of their mean size), and 159 reaction energies to 0.012 eV (1%). A finer k-mesh moved such values by under 0.01 eV on average (under 1%), and by 0.17 eV at most.", "Energies are electronic ones, extrapolated to no smearing, with no zero-point, thermal or entropy terms and no spin–orbit coupling. They hold for this slab and coverage, and the slab's size wasn't varied for this case."], "doubts": ["Some of these results are doubtful; see the notes after them."], "reacting_bonds": {"site_and_mechanism": "at an OH bonded to two Hf, with that group's own hydrogen", "bonds_to_form": ["H118–N122", "Hf119–O113"], "bonds_to_break": ["O113–H118"], "bonds_free_to_break_or_stay": ["Hf99–N122", "Hf119–N122"]}, "outcome": "One saddle was found on the path. The path's largest rise is from the path's end to the products apart.", "values": [{"quantity": "barrier", "definition": "The energy of the saddle less that of the surface before the step. The path itself starts 0.26 eV above the latter, and no barrier between those two was calculated.", "eV": {"r²SCAN+rVV10": 0.74, "HSE06-D3(BJ)": 0.76, "rev-vdW-DF2": 0.58, "RPBE": 0.19, "ωB97M-V": 0.86}, "agreement": "The slab's 4 methods with dispersion span 0.28 eV, or 38% of r²SCAN+rVV10's value.", "zero_point_term_to_add_eV": {"r²SCAN+rVV10": -0.11}}, {"quantity": "reverse barrier", "definition": "The energy of the saddle less that of the path's end.", "eV": {"r²SCAN+rVV10": 1.14, "HSE06-D3(BJ)": 1.15, "rev-vdW-DF2": 1.11, "RPBE": 1.1, "ωB97M-V": 1.23}, "agreement": "The slab's 4 methods with dispersion span 0.12 eV, or 11% of r²SCAN+rVV10's value.", "zero_point_term_to_add_eV": {"r²SCAN+rVV10": -0.17}}, {"quantity": "largest rise", "definition": "Each method's own largest rise from one state to a later one, between the reactants and the products, among the states that it calculated. In r²SCAN+rVV10 it's from the path's end to the products apart.", "eV": {"r²SCAN+rVV10": 1.33, "HSE06-D3(BJ)": 1.3, "rev-vdW-DF2": 1.12, "RPBE": 0.19, "ωB97M-V": 1.4}, "agreement": "The slab's 4 methods with dispersion span 0.28 eV, or 21% of r²SCAN+rVV10's value."}, {"quantity": "reaction energy", "definition": "The energy of the products apart less that of the surface before the step. It's negative where the step releases energy. The surface after was relaxed from this path's end, and may not be in its lowest form.", "eV": {"r²SCAN+rVV10": 0.92, "HSE06-D3(BJ)": 0.91, "rev-vdW-DF2": 0.59, "RPBE": -1.11, "ωB97M-V": 1.03}, "agreement": "The slab's 4 methods with dispersion agree on the sign, and span 0.44 eV, or 48% of r²SCAN+rVV10's value. RPBE, without dispersion, has the opposite sign to r²SCAN+rVV10."}, {"quantity": "reaction energy to the lowest product found", "definition": "The same equation's energy, to the lowest product of a separate search over sites and conformers, which a learned potential proposed and DFT relaxed. No path to that product was calculated. This case's series take this value. Its route or site, before it relaxed: at an OH bonded to two Hf, with the proton of a neighbour, an OH bonded to two Hf. In it Hf99 is bonded to O106, O90, O88, O101, O113 and O81; O104 is bonded to Hf100 and Hf96; O113 is bonded to H118, Hf119 and Hf99; Hf119 is bonded to O105, O114, N134, O101 and O113.", "eV": {"r²SCAN+rVV10": 0.81, "HSE06-D3(BJ)": 0.81, "rev-vdW-DF2": 0.52, "RPBE": -1.15, "ωB97M-V": 0.87}, "agreement": "The slab's 4 methods with dispersion agree on the sign, and span 0.35 eV, or 43% of r²SCAN+rVV10's value. RPBE, without dispersion, has the opposite sign to r²SCAN+rVV10."}, {"quantity": "reaction energy before anything leaves", "definition": "The energy of the path's end less that of the surface before the step.", "eV": {"r²SCAN+rVV10": -0.41, "HSE06-D3(BJ)": -0.4, "rev-vdW-DF2": -0.53, "RPBE": -0.91, "ωB97M-V": -0.37}, "agreement": "The slab's 4 methods with dispersion agree on the sign, and span 0.16 eV, or 39% of r²SCAN+rVV10's value. RPBE, without dispersion, has the same sign as r²SCAN+rVV10.", "zero_point_term_to_add_eV": {"r²SCAN+rVV10": 0.06}}, {"quantity": "desorption energy of what leaves", "definition": "The energy of the products apart less that of the path's end. It includes the surface's relaxation afterwards, and no barrier to it was searched for.", "eV": {"r²SCAN+rVV10": 1.33, "HSE06-D3(BJ)": 1.3, "rev-vdW-DF2": 1.12, "RPBE": -0.2, "ωB97M-V": 1.4}, "agreement": "The slab's 4 methods with dispersion agree on the sign, and span 0.28 eV, or 21% of r²SCAN+rVV10's value. RPBE, without dispersion, has the opposite sign to r²SCAN+rVV10."}], "rate_constants": {"about": "log₁₀ of rates in s⁻¹ over one saddle at one site, by harmonic transition-state theory. Each takes its method's energies, and r²SCAN+rVV10's quantum vibrations of the atoms that the zero-point terms cover, with those under 50 cm⁻¹ raised to that. The spread is that of the methods with dispersion. It isn't the whole error, since tunnelling, other paths, anharmonic motion and the other atoms' entropy are left out. None is given where a barrier is too low for the theory, or from a molecule that the method binds by under 3kT. They haven't been checked against measurements, and aren't rates of growth or etching.", "tables": [{"of": "From the surface before the step over the saddle. The products lie above this saddle, so the whole step can be far slower.", "rates": [{"celsius": 100, "log10_per_second": {"r²SCAN+rVV10": 4.4, "HSE06-D3(BJ)": 4.2, "rev-vdW-DF2": 6.5, "RPBE": 11.9, "ωB97M-V": 2.8}, "spread_in_decades": 3.7}, {"celsius": 200, "log10_per_second": {"r²SCAN+rVV10": 6.3, "HSE06-D3(BJ)": 6.1, "rev-vdW-DF2": 7.9, "RPBE": null, "ωB97M-V": 5.0}, "spread_in_decades": 2.9}, {"celsius": 300, "log10_per_second": {"r²SCAN+rVV10": 7.5, "HSE06-D3(BJ)": 7.3, "rev-vdW-DF2": 8.8, "RPBE": null, "ωB97M-V": 6.4}, "spread_in_decades": 2.4}, {"celsius": 400, "log10_per_second": {"r²SCAN+rVV10": 8.3, "HSE06-D3(BJ)": 8.2, "rev-vdW-DF2": 9.5, "RPBE": null, "ωB97M-V": 7.4}, "spread_in_decades": 2.1}]}, {"of": "Backwards from the path's end over the saddle. The molecule can desorb instead, so this doesn't rank gases by how readily they react.", "rates": [{"celsius": 100, "log10_per_second": {"r²SCAN+rVV10": -0.4, "HSE06-D3(BJ)": -0.5, "rev-vdW-DF2": 0.1, "RPBE": null, "ωB97M-V": -1.5}, "spread_in_decades": 1.6}, {"celsius": 200, "log10_per_second": {"r²SCAN+rVV10": 2.5, "HSE06-D3(BJ)": 2.4, "rev-vdW-DF2": 2.8, "RPBE": null, "ωB97M-V": 1.6}, "spread_in_decades": 1.2}, {"celsius": 300, "log10_per_second": {"r²SCAN+rVV10": 4.3, "HSE06-D3(BJ)": 4.3, "rev-vdW-DF2": 4.6, "RPBE": null, "ωB97M-V": 3.6}, "spread_in_decades": 1.0}, {"celsius": 400, "log10_per_second": {"r²SCAN+rVV10": 5.7, "HSE06-D3(BJ)": 5.6, "rev-vdW-DF2": 5.9, "RPBE": null, "ωB97M-V": 5.1}, "spread_in_decades": 0.8}]}]}, "states": {"about": "All of these are r²SCAN+rVV10's, unless a key names another method. An atom's number is its place in the cell, and a bonded neighbour is any atom within about 1.3 times the sum of the covalent radii, which at a saddle can be a mere contact. Energies count from the surface before the step, with any arriving gas far away. An imaginary wavenumber is from DFT's curvature along a direction that the optimiser's model gave, so its size is a lower limit. A slab's gap and edges are those of the whole thin slab at its k-points, surface states and underside included, so they aren't the material's own. Where a molecule has no bound empty level, its LUMO is a state of its box. The dipole is the whole cell's, and is positive where its positive end is on top.", "in_order": [{"state": "the surface before the step", "is": "a minimum", "energy_eV": 0.0, "lengths_Å": {"H118–N122": 3.19, "Hf119–O113": 4.1, "O113–H118": 0.96, "Hf99–N122": 2.35, "Hf119–N122": 2.22}, "bonded_neighbours_Å": {"Hf99": "O106 2.00, O90 2.09, O113 2.16, O101 2.19, O88 2.19, O81 2.38, N122 2.35", "O113": "H118 0.96, Hf96 2.15, Hf99 2.16", "H118": "O113 0.96", "Hf119": "O105 1.99, O114 2.03, O101 2.04, N134 2.04, N122 2.22", "N122": "C123 1.46, C121 1.49, Hf119 2.22, Hf99 2.35"}, "bader_charges_e": {"Hf99": 2.71, "O113": -1.27, "H118": 0.59, "Hf119": 2.56, "N122": -1.27}, "gap_eV": {"r²SCAN+rVV10": 3.32, "HSE06-D3(BJ)": 4.36}, "band_edges_from_the_vacuum_eV": {"r²SCAN+rVV10": {"highest_filled": -4.99, "lowest_empty": -1.67}, "HSE06-D3(BJ)": {"highest_filled": -5.61, "lowest_empty": -1.25}}, "dipole_e_Å": 0.36}, {"state": "the path's start", "is": "a minimum", "energy_eV": 0.26, "lengths_Å": {"H118–N122": 3.33, "Hf119–O113": 2.13, "O113–H118": 0.96, "Hf99–N122": 5.05, "Hf119–N122": 2.08}, "other_bonds_since_the_reactants": "Hf96–O113 parted"}, {"state": "the saddle", "is": "a saddle", "energy_eV": 0.74, "lengths_Å": {"H118–N122": 1.55, "Hf119–O113": 2.12, "O113–H118": 1.08, "Hf99–N122": 4.44, "Hf119–N122": 2.21}, "angles_deg": {"O113–H118–N122": 141, "Hf99–N122–H118": 26, "Hf119–N122–H118": 69, "H118–O113–Hf119": 79, "N122–Hf119–O113": 70}, "imaginary_wavenumber_per_cm": 317, "bonded_neighbours_Å": {"Hf99": "O90 1.97, O106 2.01, O113 2.06, O101 2.09, O88 2.15, O81 2.34", "O113": "H118 1.08, Hf99 2.06, Hf119 2.12", "H118": "O113 1.08, Hf119 2.19", "Hf119": "N134 2.04, N122 2.21, O114 2.08, O101 2.10, O113 2.12, O105 2.21, H118 2.19", "N122": "C123 1.46, C121 1.46, Hf119 2.21"}, "bader_charges_e": {"Hf99": 2.68, "O113": -1.32, "H118": 0.59, "Hf119": 2.59, "N122": -1.25}, "gap_eV": {"r²SCAN+rVV10": 2.7, "HSE06-D3(BJ)": 3.66}, "dipole_e_Å": 0.01, "other_bonds_since_the_reactants": "Hf96–O113 parted"}, {"state": "the path's end", "is": "a minimum", "energy_eV": -0.41, "lengths_Å": {"H118–N122": 1.02, "Hf119–O113": 1.96, "O113–H118": 2.95, "Hf99–N122": 4.86, "Hf119–N122": 2.4}, "bonded_neighbours_Å": {"Hf99": "O90 1.98, O113 2.00, O106 2.02, O101 2.10, O88 2.20, O81 2.41", "O113": "Hf119 1.96, Hf99 2.00", "H118": "N122 1.02", "Hf119": "O113 1.96, O101 2.10, O114 2.12, O105 2.17, N134 2.07, N122 2.40", "N122": "H118 1.02, C123 1.48, C121 1.48, Hf119 2.40"}, "bader_charges_e": {"Hf99": 2.66, "O113": -1.28, "H118": 0.37, "Hf119": 2.6, "N122": -1.1}, "gap_eV": {"r²SCAN+rVV10": 2.89, "HSE06-D3(BJ)": 3.87}, "dipole_e_Å": 0.48, "other_bonds_since_the_reactants": "Hf96–O113 parted"}, {"state": "the surface after the step", "is": "a minimum", "lengths_Å": {"Hf119–O113": 1.95}, "bonded_neighbours_Å": {"Hf99": "O90 1.99, O106 2.00, O113 2.01, O101 2.13, O88 2.21, O81 2.37", "O113": "Hf119 1.95, Hf99 2.01", "Hf119": "O113 1.95, O101 2.07, O105 2.09, O114 2.09, N134 2.03"}, "bader_charges_e": {"Hf99": 2.65, "O113": -1.28, "Hf119": 2.56}, "gap_eV": {"r²SCAN+rVV10": 2.87, "HSE06-D3(BJ)": 3.87}, "band_edges_from_the_vacuum_eV": {"r²SCAN+rVV10": {"highest_filled": -5.18, "lowest_empty": -2.31}, "HSE06-D3(BJ)": {"highest_filled": -5.79, "lowest_empty": -1.92}}, "dipole_e_Å": -0.02, "other_bonds_since_the_reactants": "Hf96–O113 parted"}, {"state": "the leaving gas", "is": "a molecule of C₃H₉N", "lengths_Å": {"H118–N122": 1.01}, "bonded_neighbours_Å": {"H118": "N122 1.01", "N122": "H118 1.01, C123 1.45, C121 1.45"}, "bader_charges_e": {"H118": 0.33, "N122": -1.03}, "homo_lumo_gap_eV": {"r²SCAN+rVV10": 5.15, "HSE06-D3(BJ)": 5.6}}]}, "structures": {"about": "Positions in Å of the reacting groups and the atoms that hold them, with the vacuum along +z. The slab is periodic in its plane, so two bonded atoms may be printed a cell apart. The minima and saddles are r²SCAN+rVV10's.", "the path's start": "O81 2.75 6.50 14.18; O88 3.14 3.96 14.66; O90 5.03 6.95 15.21; Hf99 3.93 5.48 15.90; O101 5.47 4.19 16.29; O105 7.44 6.44 16.75; O106 2.29 6.36 16.69; O113 4.59 5.78 17.93; O114 7.98 3.93 16.98; H118 4.08 6.27 18.57; Hf119 6.51 4.87 18.11; C120 9.06 5.47 21.29; C121 7.56 5.47 21.03; N122 7.19 6.00 19.72; C123 7.35 7.44 19.69; H124 9.58 4.86 20.54; H125 9.29 5.05 22.28; H126 9.48 6.48 21.26; H127 7.17 4.45 21.12; H128 7.06 6.06 21.82; H129 6.82 7.87 18.83; H130 8.40 7.77 19.62; H131 6.93 7.90 20.59; N134 6.18 3.14 19.15", "the saddle": "O81 2.75 6.51 14.17; O88 3.14 3.97 14.68; O90 5.05 6.95 15.21; Hf99 3.90 5.52 15.96; O101 5.43 4.13 16.32; O105 7.49 6.45 16.79; O106 2.20 6.34 16.65; O113 4.56 5.89 17.87; O114 7.95 3.94 16.94; H118 4.93 6.27 18.81; Hf119 6.44 4.92 17.99; C120 7.58 5.82 21.68; C121 6.20 5.91 21.05; N122 6.22 6.36 19.65; C123 6.53 7.78 19.57; H124 8.21 5.12 21.12; H125 7.52 5.46 22.71; H126 8.08 6.79 21.70; H127 5.73 4.92 21.09; H128 5.58 6.59 21.64; H129 6.27 8.17 18.58; H130 7.59 8.01 19.73; H131 5.96 8.35 20.31; N134 6.30 3.27 19.19", "the path's end": "O81 2.74 6.53 14.17; O88 3.14 3.97 14.68; O90 5.05 6.95 15.19; Hf99 3.93 5.53 16.01; O101 5.41 4.08 16.33; O105 7.49 6.47 16.79; O106 2.18 6.32 16.65; O113 4.66 5.97 17.82; O114 7.91 3.95 16.93; H118 6.10 6.03 20.39; Hf119 6.37 5.01 17.94; C120 9.32 6.40 19.63; C121 8.11 6.25 20.53; N122 6.82 6.44 19.81; C123 6.49 7.87 19.63; H124 9.35 5.61 18.87; H125 10.23 6.31 20.21; H126 9.33 7.37 19.13; H127 8.08 5.24 20.96; H128 8.17 6.96 21.36; H129 5.51 7.93 19.14; H130 7.21 8.34 18.97; H131 6.46 8.39 20.59; N134 6.25 3.50 19.33"}, "notes_on_the_results": {"doubts": ["The step draws O105 and O113, which are to hold Hf119, from 5.5 to 3.0 Å apart. Its energies include any strain of that, and may be far lower at a closer pair."]}, "run_times": ["search for the lowest product with the learned potential PET-MAD and D3(BJ), 3 runs (143 to 169 atoms): 716 to 1,598 s each on 16 vCPUs (AMD EPYC, Intel Xeon).", "first guesses at the step's saddles with the learned potential PET-MAD and D3(BJ), 3 runs (143 to 169 atoms): 851 to 1,183 s each on 16 vCPUs (AMD EPYC).", "relaxations with a learned potential, and not DFT, 3 runs (130 to 156 atoms): 29 to 43 s each on one shared H100.", "checks of the proposed structures with the learned potential PET-MAD and D3(BJ), 4 runs (143 to 169 atoms): 105 to 196 s each on 8 vCPUs (AMD EPYC, Intel Xeon).", "r²SCAN+rVV10 relaxation in our DFT code, with the learned potential PET-MAD choosing the steps, 17 runs (120 to 156 atoms): 52 to 348 s each on 16 vCPUs (AMD EPYC, Intel Xeon, Intel Xeon 6975P-C).", "r²SCAN+rVV10 single point in our DFT code, with a search for lower electronic states, 20 runs (120 to 156 atoms): 98 to 932 s each on 16 vCPUs (AMD EPYC, Intel Xeon, Intel Xeon 6975P-C).", "r²SCAN+rVV10 relaxation of a molecule in our DFT code, with the learned potential PET-MAD choosing the steps (49 atoms): 60 s on 16 vCPUs (AMD EPYC).", "r²SCAN+rVV10 single point of a molecule in our DFT code, with a search for lower electronic states (49 atoms): 68 s on 16 vCPUs (AMD EPYC).", "relaxations with the learned potential PET-MAD and D3(BJ), 2 runs (143 to 156 atoms): 123 to 1,222 s each on 16 vCPUs (AMD EPYC).", "search for the step's paths with the learned potential PET-MAD and D3(BJ) (143 atoms): 9,034 s on 16 vCPUs (AMD EPYC).", "searches for saddles and their ends with a learned potential, and not DFT, 3 runs (143 atoms): 28 to 370 s each on one shared H100.", "turning groups about their bonds, with no energies: 4 s on 4 vCPUs (Intel Xeon).", "r²SCAN+rVV10 search for saddles and their ends in our DFT code, with the learned potential PET-MAD choosing the steps (143 atoms): 994 s on 16 vCPUs (AMD EPYC).", "r²SCAN+rVV10 relaxation of a molecule in our DFT code, with the learned potential PET-MAD choosing the steps, 2 runs (13 atoms): 22 to 34 s each on 8 vCPUs (AMD EPYC).", "r²SCAN+rVV10 single point of a molecule in our DFT code, with a search for lower electronic states, 2 runs (13 atoms): 28 to 31 s each on 8 vCPUs (AMD EPYC).", "rev-vdW-DF2 single point in our DFT code, with a search for lower electronic states, 2 runs (130 to 143 atoms): 60 to 118 s each on 16 vCPUs (AMD EPYC, Intel Xeon).", "RPBE single point in our DFT code, with a search for lower electronic states, 2 runs (130 to 143 atoms): 73 to 98 s each on 16 vCPUs (AMD EPYC, Intel Xeon).", "HSE06-D3(BJ) single point in our DFT code, with a search for lower electronic states, 2 runs (130 to 143 atoms): 633 to 1,110 s each on 16 vCPUs (Intel Xeon).", "ωB97M-V single point in our DFT code, with a search for lower electronic states, 2 runs (130 to 143 atoms): 1,291 to 1,375 s each on 16 vCPUs (AMD EPYC).", "rev-vdW-DF2 single point of a molecule in our DFT code, with a search for lower electronic states (13 atoms): 39 s on 8 vCPUs (AMD EPYC).", "RPBE single point of a molecule in our DFT code, with a search for lower electronic states (13 atoms): 20 s on 8 vCPUs (AMD EPYC).", "HSE06-D3(BJ) single point of a molecule in our DFT code, with a search for lower electronic states (13 atoms): 33 s on 8 vCPUs (AMD EPYC).", "ωB97M-V single point of a molecule in our DFT code, with a search for lower electronic states (13 atoms): 85 s on 8 vCPUs (AMD EPYC).", "rev-vdW-DF2 single points on 3 structures in our DFT code, with a search for lower electronic states (143 atoms): 251 s on 16 vCPUs (AMD EPYC).", "RPBE single points on 3 structures in our DFT code, with a search for lower electronic states (143 atoms): 177 s on 16 vCPUs (AMD EPYC).", "HSE06-D3(BJ) single points on 3 structures in our DFT code, with a search for lower electronic states (143 atoms): 71 s on one H100.", "ωB97M-V single points on 3 structures in our DFT code, with a search for lower electronic states (143 atoms): 128 s on one H100.", "r²SCAN+rVV10 force constants by finite differences in our DFT code, 4 runs (130 to 143 atoms): 477 to 2,465 s each on 16 vCPUs (AMD EPYC, AMD EPYC 9755).", "r²SCAN+rVV10 force constants by finite differences in our DFT code (13 atoms): 264 s on 8 vCPUs (AMD EPYC)."]}